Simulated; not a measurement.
{"molecule": "Sn(OtBu)4", "what": "The cross section and rate for the ionisation of tetrakis(tert-butoxo)tin by electrons, with its polarisability, in the gas", "formula": "C16H36O4Sn", "ligands": {"OtBu": "tert-butoxo"}, "about": "Each species is calculated as one molecule in vacuum, in its lowest form found. Molecules are chosen to fill series, and some have never been made.", "series": ["The ions of M(OtBu)4, in the gas", "The ions of SnX4, in the gas", "The ions of SnCl₄₋ₙ(OtBu)ₙ, in the gas", "The ions of Sn(OtBu)ₙ, in the gas"], "method": {"structure": "The lowest form found of the neutral, a singlet, from starts that the learned potential OrbMol-v2 proposed. It was relaxed in ωB97X-D3(BJ), in PySCF.", "cross_section": "The binary-encounter-Bethe (BEB) model of Kim and Rudd (Phys. Rev. A 50, 3954), a formula with no fitted constant, on the binding and kinetic energies of Hartree–Fock orbitals from PySCF 2.15.1. Those are in def2-TZVP. The level with the largest share (70%) of the orbital that ωB97X-D3(BJ)'s ion lacks is moved to ωB97M-V's vertical ionisation energy, as is any that lies above that, and the others keep Hartree–Fock's energies, which are often too deep. The rates depend strongly on those levels, so they're rougher than the peak. It's the total over all the ions that a collision gives, but leaves out excitation followed by autoionisation. Orbitals of like energies are listed together. Atoms beyond Ne have that basis uncontracted, and SBKJC core potentials, after Huo and Kim (Chem. Phys. Lett. 319, 576). Ionisation from those cores is left out.", "dipole_and_polarisability": "ωB97M-V without its VV10 term, in PySCF, with all electrons in x2c-TZVPPall and diffuse functions. The polarisability is the electronic part alone, from the dipole in small static fields."}, "checks_against_measurements": ["On 13 measured peak cross sections of main-group molecules (etchants, CO2 and halides of Si, Ga, Ge and Sn), BEB on Hartree–Fock's levels is off by a mean of 1.54 Å² (20.6%), and it misses the limits that were set beforehand (20% in values, 50% in their differences, and 85% of those with the right sign). Its mean signed error is -9.8%, and its largest is 3.71 Å². Its differences between related molecules are 38% off, and 10 of the 11 that are clearly not zero have the right sign. On those 13, BEB on G₀W₀'s levels is off by 22.7%, and misses the limits too. On 7 more (alcohols, oxides of nitrogen and C2H2), which are too few to judge, the two are off by 12.5% and 20.6%, or 16.1% and 19.5% with a rough value for SiMe4.", "The rates, and the cross sections away from the peak, aren't checked.", "On 16 measured polarisabilities (of hydrides, halides, three metallocenes and OsO4), ωB97M-V is off by a mean of 0.31 Å³ (3.6%), which passes the limit of 6% that was set beforehand, as do its trends. It had no case like this one, so this counts as unchecked."], "vertical_ionisation_energy_eV": {"ωB97M-V": 9.41, "PBE0-D3(BJ)": 8.84, "r²SCAN-D4": 8.33, "B2GP-PLYP-D3(BJ)": 9.5}, "Hartree–Fock_orbitals_[binding_eV,kinetic_eV,electrons]": [[11.4, 52.6, 6, "moved to the ionisation energy"], [11.7, 49.2, 6], [12.1, 44.2, 4], [13.5, 37.6, 12], [13.6, 38.0, 2], [13.9, 30.4, 8], [13.9, 34.9, 4], [14.0, 38.1, 4], [14.5, 32.3, 2], [15.0, 29.6, 12], [15.5, 28.8, 4], [16.7, 31.1, 14], [17.2, 32.8, 8], [18.2, 35.8, 2], [20.3, 41.9, 6], [21.2, 38.4, 2], [25.4, 34.8, 16], [28.6, 41.2, 8], [35.8, 66.6, 8], [305.6, 435.9, 32], [558.8, 794.5, 8]], "BEB_cross_section_Å²": {"10 eV": 0.189, "12 eV": 0.924, "15 eV": 4.03, "20 eV": 14.5, "30 eV": 31.3, "50 eV": 46.2, "70 eV": 50.1, "100 eV": 49.5, "200 eV": 40.0, "500 eV": 23.8, "1000 eV": 14.5}, "its_peak": {"eV": 80, "Å²": 50.4}, "BEB_rate_coefficient_for_Maxwellian_electrons_m³_per_s": {"kT = 2 eV": {"value": 7.2e-16, "with_the_methods'_highest_and_lowest_ionisation_energies": [7e-16, 1.1e-15]}, "kT = 3 eV": {"value": 6.7e-15, "with_the_methods'_highest_and_lowest_ionisation_energies": [6.6e-15, 8.4e-15]}, "kT = 5 eV": {"value": 5.1e-14, "with_the_methods'_highest_and_lowest_ionisation_energies": [5.1e-14, 5.7e-14]}, "kT = 10 eV": {"value": 3e-13, "with_the_methods'_highest_and_lowest_ionisation_energies": [3e-13, 3.2e-13]}}, "in_ωB97M-V": {"dipole_moment_D": 0.01, "mean_polarisability_Å³": 36.8}, "atoms_in_ωB97X-D3(BJ)_Å": "Sn 0.000 0.000 0.000; C 2.330 -1.108 -2.501; C 1.011 -0.378 -2.769; C 1.106 0.475 -4.034; C -0.146 -1.375 -2.881; O 0.769 0.550 -1.697; H 2.572 -1.800 -3.324; H 2.266 -1.686 -1.566; H 3.150 -0.378 -2.409; H 0.157 1.006 -4.207; H 1.906 1.224 -3.923; H 1.328 -0.148 -4.915; H -0.007 -2.042 -3.746; H -1.103 -0.844 -2.997; H -0.207 -2.013 -1.983; C 1.608 3.201 0.282; C 1.587 2.114 1.360; C 1.630 2.732 2.759; C 2.751 1.138 1.169; O 0.332 1.414 1.289; H 2.539 3.788 0.332; H 0.758 3.886 0.423; H 1.534 2.748 -0.719; H 2.548 3.324 2.900; H 1.598 1.942 3.525; H 0.761 3.391 2.906; H 3.717 1.650 1.299; H 2.689 0.316 1.899; H 2.742 0.706 0.155; C -0.275 -1.714 2.683; C 0.256 -2.545 1.512; C -0.867 -3.374 0.883; C 1.405 -3.444 1.972; O 0.820 -1.687 0.505; H -1.121 -1.081 2.367; H 0.516 -1.062 3.084; H -0.638 -2.364 3.493; H -1.297 -4.076 1.616; H -1.670 -2.715 0.518; H -0.474 -3.956 0.035; H 1.816 -3.998 1.114; H 1.061 -4.168 2.727; H 2.212 -2.835 2.408; C -4.146 0.240 -0.693; C -2.858 0.812 -0.101; C -3.079 1.281 1.340; C -2.333 1.960 -0.968; O -1.920 -0.278 -0.095; H -4.487 -0.617 -0.093; H -3.970 -0.107 -1.723; H -4.944 0.999 -0.708; H -2.136 1.652 1.771; H -3.825 2.091 1.381; H -3.443 0.443 1.955; H -2.102 1.602 -1.983; H -1.417 2.396 -0.535; H -3.076 2.768 -1.042", "run_times": ["ωB97X-D3(BJ) relaxations of a neutral species, with its vibrations, and its single points in four functionals and with spin–orbit coupling, and its ions at that structure, its Hartree–Fock orbitals and its dipole in small fields, in PySCF (57 atoms): 8,386 s on 60 vCPUs (Intel Xeon).", "ωB97X-D3(BJ) single points of a neutral and its cation, with the neutral's Hartree–Fock orbitals, in PySCF (57 atoms): 135 s on 60 vCPUs (Intel Xeon)."]}